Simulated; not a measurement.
{"formula": "Sr2YSbO6", "space_group": "P2_1/c", "property": "point defect", "of": {"defect": "Zr on Y's site"}, "method": {"name": "r²SCAN supercell at one k-point, searched from several starting structures in PBEsol, corrected for its size, and set against HSE06's band edges", "program": "VASP 6.6.1, with our DFT code for the band edges and the permittivity, and pydefect 0.10.1 for the correction"}, "notes": ["Charges from +1 to −3 were calculated, in a supercell of 80 atoms whose images lie 11.6 Å apart. There, at one mean-value k-point, away from Γ, VASP relaxed 19 defect structures with PBEsol, and then, with r²SCAN, the best at each charge that the defect held. A relaxation stops, often at its first step in the second functional, once it is predicted to gain under 4 meV more in the first or 8 meV in the second, and that gain is counted. One that runs out of steps may have up to 50 meV left. The size correction (after Kumagai and Oba) uses a static permittivity of 15.4 to 17.5 by axis.", "Where Zr has a partly filled d or f shell, its levels are less sure, since r²SCAN misplaces such a shell.", "The remaining notes are on the crystal's structure and ground state.", "The gap in r²SCAN is typically 20 to 30% too narrow, by our tests."], "caution": "Some of these results are doubtful; see the notes after them.", "values": {"host_band_gap_eV": 5.77, "stable_charges": [1, 0], "further_charges_may_be_stable": true, "transition_levels": [{"charges": "+1/0", "above_valence_band_eV": null, "below_conduction_band_eV": null}], "formation_energy_with_fermi_level_at_valence_band_top_eV": {"+1": -3.13, "0": null}, "formation_energy_with_fermi_level_in_mid_gap_eV": -0.24, "growth_for_these_energies": {"favours_the_defect": "most", "chemical_potentials_from_elements_at_0_K_eV": {"Zr": -6.4, "Y": -6.25}, "in_equilibrium_with": ["solid Sr₂Sb₂O₅ (structure by analogy)", "solid Sr₂Sb₂O₇ from the Materials Project", "solid SrZrO₃ from the Materials Project"]}, "unpaired_electrons": {"+1": 0, "0": 1}}, "structure": {"cell": {"a": 5.814, "b": 5.865, "c": 10.07, "beta": 125.03}, "sites": [["Sr", "4e", 0.2583, 0.0328, 0.7505], ["Y", "2a", 0, 0, 0], ["Sb", "2d", 0.5, 0, 0.5], ["O", "4e", 0.1893, 0.0201, 0.2651], ["O", "4e", 0.2683, 0.7008, 0.039], ["O", "4e", 0.3438, 0.228, 0.0414]], "relaxed_in": "r²SCAN", "starting_structure": "a calculated one from the Materials Project"}, "ground_state": {"method": "r²SCAN", "program": "our DFT code", "energy_above_hull_meV_per_atom": 0, "magnetic_order": "none"}, "notes_on_the_results": {"notes": ["Aligned by the mean electrostatic potential, HSE06's valence-band top lies 0.80 eV below r²SCAN's, and its conduction-band bottom 0.23 eV above r²SCAN's, whose gap is 4.74 eV with the supercell's settings. These values leave out spin–orbit coupling, which hardly changes the ground state's gap. Unless it is said below, a deep level stays put while those edges move, so its depth changes by that edge's shift.", "The charges' crossing (+1/−3) lies 4.90 eV above the valence-band top.", "At a charge of +1, it has 6 O at 2.12 Å, where Y had 6 O at 2.23 Å. At a charge of −3, it has 6 O at 1.91 to 2.24 Å, where Y had 6 O at 2.23 Å, and 2 O atoms have moved 0.8 to 0.9 Å off their sites. At a charge of 0 the defect has the localised electron. 30% of its orbital is on one Sb, with 46% in all on five O nearby. The Sb's 6 bonds to O, of 1.98 to 2.06 Å, lengthen by between 0.03 and 0.26 Å.", "At a charge of −1 it or the atoms near it can rearrange, but the best such structure that was found misses being stable by 0.01 eV where it comes nearest: it has 6 O at 1.91 to 2.17 Å, where Y had 6 O at 2.23 Å.", "The following capture's numbers are only for information, and aren't settled, since the energy of one of its two charges isn't. At a charge of 0 the defect can capture a hole from the valence-band top, which frees 4.49 eV. The atoms then move, by 2.1 amu^½ Å in mass-weighted distance, and give 1.52 eV to phonons, so the emission peaks at 2.97 eV. Of that relaxation, 0.35 eV is the correction for the cell's size, mostly for the ions' polarisation beyond it. The motion and its forces are only those within the cell. By the forces that set off that motion, the phonons' mean energy is 72 meV, and so the Huang–Rhys factor is 21. That makes the band 0.78 eV wide at half its height in the cold, and 0.83 eV at 300 K. The two states' parabolas cross 1.5 eV up, which is the classical barrier to capture without light. Any error in HSE06's gap passes into these energies.", "At a charge of 0 the electron is loosely trapped. In our tests such ones came out up to 1.1 eV deeper than in HSE06, so that charge's energy and levels aren't settled. Whether a charge more negative than 0 is stable isn't known, since that turns on an energy that this method can't give.", "These numbers aren't settled, and are only for information. With the Fermi level at the valence-band top, the formation energy came out at 1.36 eV at a charge of 0, 6.40 eV at −1, 11.80 eV at −2 and 16.46 eV at −3. A localised carrier's energy is from an orbital of the distorted cell without it, and moves with its band edge from r²SCAN to HSE06. Counted from the valence-band top, the runs put the level (+1/0) at 4.49 eV and the level (0/−3) at 5.03 eV.", "O₂ is taken as no richer than at 1000 K and 1 bar, and all else is at 0 K. With the Fermi level less than 3.13 eV above the valence-band top its energy is below zero, so it would form until it had pushed the Fermi level back.", "Only the nearest neighbours are listed, so longer bonds may be left out. HSE06 often makes so wide a gap too narrow, by a few tenths of an eV or, in the widest, by over 2 eV, so levels may lie further from one edge or both than is given, and one just inside the true gap may be missed. The edges' error also passes into the formation energies of charged states, and of those with a shallow or localised carrier.", "The remaining notes are on the crystal's structure and ground state.", "Learned potentials relaxed some other structures of this formula and put them higher, and DFT didn't calculate them, so one may still be lower."], "on_the_method": {"known_error": "Twenty donors' levels were 0.15 eV from measured ones on average, but the seven deeper than 0.1 eV were 0.4 off and the worst 1.4; formation energies were 0.5 eV off for Schottky and Frenkel pairs, nearly all in halides, and a like calculation of neutral oxygen vacancies was 0.8 eV off."}}, "run_times": {"this_property": ["Our DFT code, r²SCAN single point (20 atoms, 36 k-points): 12 s on 4 vCPUs (AMD EPYC).", "Our DFT code, HSE06 single point with band energies (20 atoms, 24 k-points, bands at 4 k-points): 97 s on 16 vCPUs (AMD EPYC).", "Our DFT code, r²SCAN single point with band energies (20 atoms, 64 k-points, bands at 4 k-points): 16 s on 4 vCPUs (AMD EPYC).", "Our DFT code, r²SCAN DFPT Γ-point phonons, permittivity and Born charges with their ground state (20 atoms, 36 k-points, further k-points of its own for the field's response): 40 s on 16 vCPUs (AMD EPYC).", "pydefect, finite-size charge corrections, 24 runs: 2 to 3 s each on 4 vCPUs, summing to 64 s.", "Its runs, timed or not, include those on the perfect crystal, and any on an element, but not those behind its hull of competing phases."]}}